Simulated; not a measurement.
{"formula": "K2ZrS4", "space_group": "Pbca", "property": "orbital make-up of the electronic states", "method": {"name": "r²SCAN+rVV10, with Löwdin's projections of the states", "program": "our DFT code", "known_error": "In our tests on 61 crystals, our DFT code and VASP agreed within 0.05 eV on a centre and 1 point on a share nine times in ten, but another choice of orbitals often changes a share by 10 to 60% of itself, and typically moves a centre by 0.1 eV, or by 0.3 for an early metal's d and 0.7 for a metal's p."}, "notes": ["Our DFT code projects the states on free atoms' orbitals, made orthogonal by Löwdin's method, and our own script averages over energy, so counts and shares are approximate.", "A shell's centre is the mean energy of the middle 80% of its filled states, over all its element's atoms, and its marks are the means around their 10% and 90% points. Its count includes its share of the bonds, so a formally empty shell has one too.", "Energies are from the valence-band top, and states are counted down to −17 eV. A shell may have gaps between its marks, so its centre is a mean and needn't be a level. Weight in a distant band can pull a mark far out, and the centre too.", "The shares of the highest filled and the lowest empty state are means over any states that are degenerate with them. Those within 0.3 eV can differ, since a flatter band nearby can outweigh that state.", "The rest of the states lies in shells that aren't named, such as most elements' outer s, or in no orbital, as between the atoms. Most metals' empty p shells aren't projected on, so their neighbours' counts and shares take in part of that weight.", "The remaining notes are on the crystal's structure and ground state.", "The gap in r²SCAN+rVV10 is typically 20 to 30% too narrow, by our tests."], "values": {"filled_shells": {"K 3p": {"electrons_per_atom": 6.0, "centre_eV": -13.15, "lower_mark_eV": -13.3, "upper_mark_eV": -13.0}, "Zr 4d": {"electrons_per_atom": 2.6, "centre_eV": null, "lower_mark_eV": null, "upper_mark_eV": -1.4}, "S 3p": {"electrons_per_atom": 4.7, "centre_eV": -2.22, "lower_mark_eV": -4.2, "upper_mark_eV": -0.4}}, "shares_within_0.3_eV_of_the_valence_band_top_percent": {"S 3p": 94, "Zr 4d": 3, "the rest": 3}, "shares_within_0.3_eV_of_the_conduction_band_bottom_percent": {"Zr 4d": 66, "S 3p": 22, "the rest": 12}, "shares_of_the_highest_filled_state_percent": {"S 3p": 93, "Zr 4d": 5, "the rest": 2}, "shares_of_the_lowest_empty_state_percent": {"Zr 4d": 67, "S 3p": 19, "the rest": 14}}, "structure": {"cell": {"a": 6.714, "b": 22.789, "c": 9.432}, "sites": [["K", "8c", 0.0619, 0.1972, 0.0659], ["K", "8c", 0.2053, 0.5317, 0.3563], ["Zr", "8c", 0.0551, 0.1323, 0.6698], ["S", "8c", 0.0698, 0.161, 0.4052], ["S", "8c", 0.116, 0.5884, 0.0519], ["S", "8c", 0.1302, 0.5662, 0.6639], ["S", "8c", 0.2087, 0.7071, 0.769]], "relaxed_in": "r²SCAN+rVV10", "starting_structure": "a calculated one from the Materials Project"}, "ground_state": {"method": "r²SCAN+rVV10", "program": "our DFT code", "energy_above_hull_meV_per_atom": 0, "magnetic_order": "none"}, "notes_on_the_results": {"notes": ["Part of Zr 4d lies far down, among the s bands, which pull its lower mark down to −9.9 eV, and can pull its centre too, which comes out at −3.12 eV, so neither is given as a value.", "The highest energy at which K 3p holds most of the states is −13.01 eV, and the next band begins 0.90 eV above that."]}, "run_times": {"this_property": ["Our DFT code, r²SCAN+rVV10 single point with density of states (56 atoms, 36 k-points, 162-point k-mesh for the density of states): 4.8 min on 16 vCPUs (AMD EPYC)."]}}